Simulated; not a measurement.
{"formula": "RbCeTiS4", "space_group": "P2_1/m", "property": "band gap", "method": {"name": "HSE06, without phonons or spin–orbit coupling", "program": "dft", "known_error": "We have no test on such magnets, and in our tests on 44 magnetic insulators of 3d metals HSE06 missed the measured gap by 0.7 eV on average."}, "notes": ["HSE06's band edges were sought on its k-mesh, at points where the ground state's bands lie at or near their edges, and where its own levels pointed to a narrower gap. So a place that symmetry doesn't fix is usually taken from those bands, and is only rough.", "Coordinates of k are in the reciprocal axes of the conventional cell.", "The remaining notes are on the crystal's structure and ground state.", "r²SCAN leaves the 4f electron of trivalent Ce at the Fermi level, which can make an insulator a metal. A partly filled 4f shell has several states in r²SCAN, and a calculation can end in one that is up to 0.1 eV per atom above the lowest.", "r²SCAN+rVV10 can choose the wrong magnetic order, or give one to a crystal that really has none."], "caution": "The crystal's structure or ground state is in some doubt; see the notes after the results.", "values": {"band_gap_eV": 3.12, "gap_type": "direct", "valence_top_at": "near k = (0.33, 0, 0)", "conduction_bottom_at": "near k = (0.33, 0, 0)", "least_direct_gap_eV": 3.12}, "structure": {"cell": {"a": 6.791, "b": 6.662, "c": 8.978, "beta": 108.38}, "sites": [["Rb", "2e", 0.2269, 0.25, 0.4373], ["Ce", "2e", 0.2714, 0.25, 0.9482], ["Ti", "2e", 0.7187, 0.25, 0.8209], ["S", "2e", 0.9216, 0.25, 0.0705], ["S", "2e", 0.9208, 0.25, 0.6662], ["S", "4f", 0.4929, 0.507, 0.7877]], "relaxed_in": "r²SCAN+rVV10", "starting_structure": "a calculated one from the Alexandria database"}, "ground_state": {"method": "r²SCAN+rVV10", "program": "dft", "energy_above_hull_meV_per_atom": 28, "band_gap_eV": 0.86, "magnetic_order": "ferromagnetic", "kind_of_order_is_decided_in_this_method": false}, "notes_on_the_results": {"notes": ["Both edges belong to the majority spin.", "The conduction bands are as low at the zone-boundary point k = (0.5, 0, 0), to within 0.01 eV.", "The remaining notes are on the crystal's structure and ground state.", "The magnetic order is undecided, since the lowest states are too close to rank with confidence."]}, "run_times": {"this_property": ["HSE06 single point with band energies (14 atoms, 24 k-points, bands at 8 k-points, spin-polarised): 15 min on 16 vCPUs (Intel Xeon)."]}}